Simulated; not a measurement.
{"formula": "ZnCr2S4", "space_group": "Fd-3m", "property": "the elastic constants, and the bulk, shear and Young's moduli", "method": {"name": "small strains, starting from the crystal as relaxed in r²SCAN+rVV10", "program": "our DFT code", "run_in": "r²SCAN+rVV10", "as_run": ["Our DFT code strained the relaxed crystal, in r²SCAN+rVV10."], "in_general": "The cell is strained slightly along each independent direction, its atoms are relaxed, and the elastic constants are read from the stresses, in the ground state's own method and magnetic order. The moduli are Hill's means for a dense polycrystal at 0 K. They say how a perfect crystal gives at first, and nothing of when it yields or breaks. Our DFT code, VASP or ABINIT gives the forces and stresses, and our own scripts fit the constants to them. Outside our DFT code they also relax the atoms, and they correct VASP's stress for its cutoff."}, "notes": ["Our DFT code strained the relaxed crystal, in r²SCAN+rVV10."], "structure": {"origin_choice": 2, "cell": {"a": 9.967}, "sites": [["Zn", "8a", 0.125, 0.125, 0.125], ["Cr", "16d", 0.5, 0.5, 0.5], ["S", "32e", 0.2594, 0.2594, 0.2594]], "relaxed_in": "r²SCAN+rVV10", "starting_structure": "a measured one from the Crystallography Open Database"}, "values": {"bulk_modulus_in_GPa": 100, "shear_modulus_in_GPa": 47, "Young's_modulus_in_GPa": 122}, "notes_on_the_results": {"notes": ["Elastic constants in GPa (atoms relaxed under strains of about 1%): C₁₁ = 147, C₁₂ = 75.8, C₄₄ = 56.1.", "A polycrystal, by Hill's mean: bulk modulus 99.6 GPa, shear modulus 46.9 GPa, Young's modulus 122 GPa, Poisson's ratio 0.30."]}, "run_times": {"this_calculation": ["Our DFT code, r²SCAN+rVV10 relaxation in a fixed cell for the elastic constants, 3 runs (14 atoms, 6×6×6 k-mesh, spin-polarised): from 19 s (1 step) to 92 s (5 steps) on 16 vCPUs, summing to 2.8 min."]}}